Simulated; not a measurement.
{"formula": "CuGaSe2", "space_group": "I-42d", "property": "the elastic constants, and the bulk, shear and Young's moduli", "method": {"name": "small strains, starting from the crystal as relaxed in PBE+D3", "program": "our DFT code", "run_in": "PBE+D3", "as_run": ["Our DFT code strained the relaxed crystal, in PBE+D3."], "in_general": "The cell is strained slightly along each independent direction, its atoms are relaxed, and the elastic constants are read from the stresses, in the ground state's own method and magnetic order. The moduli are Hill's means for a dense polycrystal at 0 K. They say how a perfect crystal gives at first, and nothing of when it yields or breaks. Our DFT code, VASP or ABINIT gives the forces and stresses, and our own scripts fit the constants to them. Outside our DFT code they also relax the atoms, and they correct VASP's stress for its cutoff."}, "notes": ["Our DFT code strained the relaxed crystal, in PBE+D3."], "values": {"bulk_modulus_in_GPa": 68, "shear_modulus_in_GPa": 29, "Young's_modulus_in_GPa": 77}, "structure": {"cell": {"a": 5.595, "c": 11.104}, "sites": [["Cu", "4a", 0, 0, 0], ["Ga", "4b", 0, 0, 0.5], ["Se", "8d", 0.2432, 0.25, 0.125]], "relaxed_in": "PBE+D3", "starting_structure": "a measured one from the Crystallography Open Database"}, "notes_on_the_results": {"notes": ["Elastic constants in GPa (atoms relaxed under strains of about 1%, x along a and y in the plane of a and b): C₁₁ = 92.4, C₁₂ = 56.4, C₁₃ = 56.4, C₃₃ = 91.8, C₄₄ = 40.6, C₆₆ = 41.3.", "A polycrystal, by Hill's mean: bulk modulus 68.3 GPa, shear modulus 29.3 GPa, Young's modulus 77.0 GPa, Poisson's ratio 0.31."]}, "run_times": {"this_calculation": ["Our DFT code, PBE+D3 relaxation in a fixed cell for the elastic constants, 4 runs (8 atoms, 12×12×12 k-mesh, 5 steps): 56 s to 3.4 min each on 16 vCPUs, summing to 9.3 min."]}}